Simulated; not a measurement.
{"formula": "BaAl4S7", "space_group": "Pmn2_1", "property": "point defect", "of": {"defect": "S on Al's site", "site": ["Al", "4b", 0.2479, 0.1848, 0.4179]}, "method": {"name": "HSE06 supercell at one k-point, with the atoms held where r²SCAN left them after a search in PBEsol, and corrected for its size", "program": "VASP 6.6.1, with our DFT code for the band gap and the permittivities, and pydefect 0.10.1 for the correction", "known_error": "This sort of defect wasn't checked systematically, but donors' levels deeper than 0.1 eV were 0.3 eV from measured ones on average, and anion vacancies' 0.5 eV."}, "notes": ["Only the nearest neighbours are listed, so longer bonds may be left out.", "The remaining notes are on the crystal's structure and ground state.", "The gap in r²SCAN is typically 20 to 30% too narrow, by our tests."], "caution": "Some of these results are doubtful; see the notes after them.", "structure": {"cell": {"a": 14.908, "b": 6.253, "c": 5.924}, "sites": [["Ba", "2a", 0, 0.1566, 0], ["Al", "4b", 0.1194, 0.6711, 0.4009], ["Al", "4b", 0.2479, 0.1848, 0.4179], ["S", "2a", 0, 0.856, 0.5152], ["S", "4b", 0.1168, 0.3283, 0.5058], ["S", "4b", 0.1193, 0.6939, 0.0232], ["S", "4b", 0.2511, 0.1672, 0.0286]], "relaxed_in": "r²SCAN", "starting_structure": "a measured one from the Crystallography Open Database"}, "values": {"host_band_gap_eV": 4.15, "stable_charges": [3, 1, 0, -1, -3], "further_charges_may_be_stable": true, "transition_levels": [{"charges": "+3/+1", "above_valence_band_eV": 0.61, "below_conduction_band_eV": 3.54}, {"charges": "+1/0", "above_valence_band_eV": 1.07, "below_conduction_band_eV": 3.08}, {"charges": "0/-1", "above_valence_band_eV": 1.3, "below_conduction_band_eV": 2.85}, {"charges": "-1/-3", "above_valence_band_eV": 2.47, "below_conduction_band_eV": 1.68}]}, "ground_state": {"method": "r²SCAN", "program": "our DFT code", "energy_above_hull_meV_per_atom": 0, "magnetic_order": "none"}, "notes_on_the_results": {"notes": ["Charges from +3 to −3 were calculated, in a supercell of 96 atoms whose images lie 12.5 Å apart. There, at one mean-value k-point, away from Γ, VASP relaxed 29 defect structures with PBEsol, and then, with r²SCAN, the best at each charge that the defect held. A relaxation stops, often at its first step in the second functional, once it is predicted to gain under 4 meV more in the first or 8 meV in the second, and that gain is counted. One that runs out of steps may have up to 50 meV left. The size correction (after Kumagai and Oba) uses a static permittivity of 11.4 to 14.5 by axis. Of two sites it is on the one that is lowest at a charge of +3, by 0.33 eV in PBEsol. Its other charges were started only there, and on another site its levels may differ.", "VASP then ran HSE06 on seven of the defect's structures and on the perfect cell, with the atoms held. Those are the states that were stable in r²SCAN or might become so, and the hybrid hasn't tested any other charge. The valence-band top is the perfect cell's highest level, moved by r²SCAN's step from its k-point to the true top, and the gap of 4.2 eV is HSE06's by our DFT code.", "As the Fermi level rises through the gap, the defect's charge seems to go from +3 to +1, then 0, then −1, then −3. (+3/+1) lies 0.61 eV above the valence-band top and 3.54 eV below the conduction-band bottom. It takes more than one electron at once, but there the charge +2 lies 0.00 eV higher, so near that a negative U isn't shown. (+1/0) lies 1.07 eV above the valence-band top and 3.08 eV below the conduction-band bottom. (0/−1) lies 1.30 eV above the valence-band top and 2.85 eV below the conduction-band bottom. (−1/−3) lies 2.47 eV above the valence-band top and 1.68 eV below the conduction-band bottom. It takes more than one electron at once (negative U), and there the charge −2 lies 0.35 eV higher.", "Counting from the valence-band top, the study from r²SCAN's energies, in the same gap, has (+3/+2) at 0.51 eV; (+2/+1) at 0.53 eV; (+1/0) at 1.06 eV; (0/−1) at 1.45 eV; (−1/−3) at 2.49 eV.", "At a charge of +3, it has 3 S at 2.02 to 2.21 Å, where Al had 4 S at 2.21 to 2.31 Å (of which 1 S is now 3.06 Å away), and 2 S atoms have moved 0.8 to 1.0 Å off their sites, and two S have formed a bond of 2.11 Å. At a charge of +1, it has 3 S at 2.02 to 2.23 Å, where Al had 4 S at 2.21 to 2.31 Å (of which 1 S is now 3.59 Å away), and lies 1.3 Å off the site. At a charge of 0, with one unpaired electron and 68% of the atoms' spin on two S, it has 2 S at 2.03 Å, where Al had 4 S at 2.21 to 2.31 Å (of which 2 S are now 2.78 to 3.53 Å away), and lies 1.3 Å off the site. At a charge of −1, it has 2 S at 2.05 to 2.10 Å, where Al had 4 S at 2.21 to 2.31 Å (of which 2 S are now 2.96 to 3.30 Å away), and lies 1.0 Å off the site, and one S atom has moved 0.8 Å away from the defect's site. At a charge of −3, it has 1 S at 2.11 Å and 1 Al at 2.21 Å, where Al had 4 S at 2.21 to 2.31 Å (of which 3 S are now 3.01 to 3.40 Å away), and lies 1.5 Å off the site, and one S atom has moved 1.2 Å away from the defect's site.", "The study in r²SCAN has these doubts, which the hybrid hasn't tested. A separate search, for the crystal's doping limits, found this defect lower, with a formation energy at the valence-band top of 0.52 eV at a charge of +1, though perhaps on another site. So a stable charge or a level may be missing or wrong here.", "The charge 0 is stable by only 0.11 eV, which is within this method's error, so it may not be stable at all. In the study in r²SCAN, the last hole at a charge of +3 is bound hardly more deeply, if at all, than one that traps itself in the perfect crystal, which gains 0.49 eV with its self-interaction avoided. So it may belong or pass to the host, and that charge may not be stable. HSE06 often makes so wide a gap too narrow, by a few tenths of an eV or, in the widest, by over 2 eV, so levels may lie further from one edge or both than is given, and one just inside the true gap may be missed."]}, "run_times": {"this_property": ["Our DFT code, r²SCAN single point (24 atoms, 18 k-points): 18 s on 4 vCPUs (AMD EPYC).", "Our DFT code, HSE06 single point with band energies (24 atoms, 12 k-points, bands at 3 k-points): 92 s on 16 vCPUs (AMD EPYC).", "Our DFT code, r²SCAN single point with band energies (24 atoms, 36 k-points, bands at 4 k-points): 26 s on 4 vCPUs (AMD EPYC).", "Our DFT code, r²SCAN DFPT Γ-point phonons, permittivity and Born charges with their ground state (24 atoms, 18 k-points, further k-points of its own for the field's response): 72 s on 16 vCPUs (AMD EPYC).", "Our DFT code, r²SCAN DFPT Γ-point phonons with their ground state (24 atoms, 72 k-points): 2.1 min on 16 vCPUs (AMD EPYC).", "pydefect, finite-size charge corrections, 38 runs: 2 to 3 s each on 4 vCPUs, summing to 1.8 min.", "Its runs, timed or not, include those on the perfect crystal, and the semilocal search for the defect's structures."]}}